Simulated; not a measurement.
{"material": "amorphous Hf₇₃Si₂₇ oxide", "family": "amorphous high-κ oxides", "design": {"base": "Hf", "second": "Si", "second_percent": 27, "third": null, "third_percent": 0, "fourth": null, "fourth_percent": 0, "nitrogen": 0}, "nominal_atomic_percent": {"Hf": 24.33, "O": 66.67, "Si": 9.0}, "method": "One cell of this glass, which learned potentials quenched from the melt and DFT then relaxed. One cell's values scatter about the glass's. Springs kept the hot anions from pairing. So fast a quench leaves more disorder than a real glass has, and the composition may really crystallise or unmix. VASP then calculated the cells in r²SCAN+rVV10 at one k-point, without spin. A cell counts as relaxed if no force is over 0.15 eV/Å. A learned potential proposes how the ions follow a strain or a field, and directions in which it slides are pinned. That can leave one cell's modulus a fifth too high. The moduli are Voigt's averages, an upper bound. Neighbours are counted within 1.32 times the cation's usual distance to its three nearest anions, and their means are over the cations. The mean bond length averages each kind of bond's median. The formation energy is from the elements' crystals and molecules, whose runs had their own cutoff and k-meshes, with no correction. The electrons' responses are plain r²SCAN's. The spectrum is of independent electrons on a finer mesh, with the empty bands raised by HSE06's shift. Tauc's line is fitted where α is 30,000 to 200,000 per cm, and no gap is given where it ends well below the cells' lowest transitions. The index is at 633 nm, from ε∞ in a finite field, with that spectrum's dispersion.", "check_against_measurements": {"summary": "Against measurements on dense films and bulk glasses of oxides and oxynitrides, this method's mean error, and its root-mean-square error in a change, were: density 1% low and 5% (45 cases); Young's modulus 18% low and 21% (29 cases); index 1% high and 3% (34 cases); dielectric constant κ 3% low and 37% (76 cases); Tauc gap 13% low and 23% (31 cases, and 1 with no value). Over amorphous materials of all sorts, they were 1% high and 2% for 50 bond lengths, and 1% high and 13% for 53 coordination numbers. No formation energy or thermal conductivity was compared.", "properties": {"density": {"bar": "met", "least_change_taken_as_resolved": "12%"}, "Young's modulus": {"bar": "missed, with an error in a change of 21% (23% among films), against a bar of 11% and 64% for predicting no change", "least_change_taken_as_resolved": "26%"}, "refractive index": {"bar": "missed, with an error in a change of 4.1% among films, against a bar of 3.5% and 19% for predicting no change", "least_change_taken_as_resolved": "7%"}, "dielectric constant κ": {"bar": "missed, with an error in a change of 37% (45% among films), against a bar of 15% and 90% for predicting no change", "least_change_taken_as_resolved": "57%"}, "Tauc gap": {"bar": "missed, with an error in a change of 23%, against a bar of 9% and 39% for predicting no change", "least_change_taken_as_resolved": "26%"}, "mean bond length": {"bar": "missed, with an error in a change of 2.7% among films, against a bar of 2% and 22% for predicting no change", "least_change_taken_as_resolved": "4%"}, "mean coordination number": {"bar": "missed, with an error in a change of 13% (15% among films), against a bar of 10% and 69% for predicting no change", "least_change_taken_as_resolved": "17%"}}}, "atoms_in_the_cell": {"Hf": 24, "O": 66, "Si": 9}, "density_g_per_cm3": 6.974, "mean_coordination": 5.394, "mean_bond_length_angstrom": 1.993, "formation_energy_ev_per_atom": -3.467, "failures": ["It gave no elastic constants. They came out unstable, which this method's noise can cause."], "structure_from_the_learned_potential": {"cubic_cell_side_angstrom": 11.022, "positions_angstrom": {"Hf": [[0.887, 5.109, 5.442], [5.064, 10.9, 5.772], [2.425, 8.042, 4.518], [8.292, 10.077, 5.658], [2.447, 7.036, 10.045], [1.503, 5.27, 2.189], [6.155, 7.575, 5.0], [7.135, 1.185, 3.375], [8.112, 3.841, 5.266], [8.281, 8.998, 2.146], [8.691, 5.871, 1.105], [9.366, 6.914, 4.744], [1.541, 10.223, 1.696], [10.673, 8.085, 7.706], [3.789, 3.523, 0.013], [6.347, 8.043, 10.732], [7.414, 1.878, 7.423], [3.709, 1.241, 8.541], [1.177, 10.984, 6.57], [2.224, 2.179, 3.337], [4.485, 9.744, 2.681], [9.761, 2.97, 1.836], [6.758, 2.566, 0.006], [10.47, 0.683, 3.951]], "O": [[6.306, 9.245, 1.675], [10.963, 6.698, 6.192], [9.29, 8.407, 6.168], [7.997, 3.959, 1.137], [10.475, 4.838, 1.81], [8.535, 10.744, 3.626], [0.122, 10.105, 3.022], [3.424, 10.484, 9.248], [3.796, 5.511, 10.233], [6.779, 3.615, 6.661], [5.183, 3.436, 1.56], [7.004, 0.82, 5.512], [2.39, 3.428, 1.459], [1.097, 6.596, 3.707], [0.325, 1.882, 2.469], [4.04, 2.828, 3.901], [8.192, 7.735, 0.485], [4.058, 9.353, 4.753], [6.337, 9.343, 6.035], [2.946, 7.241, 8.169], [4.276, 8.222, 10.467], [1.478, 4.065, 3.82], [6.155, 6.64, 9.317], [8.998, 2.289, 3.584], [0.653, 9.684, 7.975], [9.886, 4.898, 4.811], [1.95, 8.852, 10.867], [2.771, 0.343, 2.8], [2.71, 6.215, 5.763], [5.368, 0.22, 3.712], [0.33, 3.901, 9.358], [6.656, 3.155, 3.815], [9.076, 8.475, 8.771], [9.035, 2.544, 6.38], [9.252, 7.103, 2.677], [3.231, 0.284, 6.632], [5.23, 5.228, 3.486], [1.393, 1.543, 8.031], [5.402, 1.127, 7.517], [3.767, 10.394, 0.852], [9.486, 10.898, 9.617], [7.83, 8.478, 4.163], [8.048, 10.736, 7.601], [9.56, 1.814, 0.302], [6.993, 9.65, 9.789], [9.267, 10.284, 1.082], [10.181, 10.97, 5.794], [1.207, 5.718, 0.102], [1.378, 9.251, 5.485], [1.17, 1.334, 4.892], [0.583, 0.147, 0.236], [4.946, 7.157, 6.413], [5.0, 7.641, 3.271], [0.541, 6.642, 9.002], [7.584, 6.076, 5.19], [1.374, 3.992, 6.992], [6.976, 1.231, 1.454], [9.577, 5.592, 10.398], [4.681, 1.836, 10.39], [2.634, 8.708, 2.619], [7.563, 2.067, 9.372], [6.07, 6.397, 1.189], [3.37, 6.072, 1.829], [5.742, 4.1, 10.01], [4.447, 5.112, 7.804], [2.822, 3.116, 9.184]], "Si": [[3.406, 9.598, 10.55], [5.22, 3.63, 3.191], [10.01, 0.268, 0.047], [5.172, 5.386, 9.247], [8.371, 9.92, 8.984], [0.058, 5.389, 9.952], [3.728, 6.37, 7.053], [1.383, 3.14, 8.353], [4.904, 6.307, 2.295]]}}, "structure_relaxed_by_dft": {"cubic_cell_side_angstrom": 11.002, "positions_angstrom": {"Hf": [[0.896, 5.091, 5.434], [5.056, 10.871, 5.77], [2.426, 8.026, 4.51], [8.275, 10.052, 5.642], [2.44, 7.013, 10.041], [1.49, 5.249, 2.181], [6.153, 7.545, 4.98], [7.118, 1.185, 3.375], [8.098, 3.845, 5.26], [8.279, 8.993, 2.141], [8.635, 5.873, 1.106], [9.375, 6.901, 4.73], [1.531, 10.192, 1.689], [10.663, 8.07, 7.686], [3.784, 3.516, 0.009], [6.339, 8.063, 10.713], [7.412, 1.875, 7.407], [3.704, 1.237, 8.514], [1.158, 10.964, 6.568], [2.218, 2.174, 3.318], [4.47, 9.744, 2.673], [9.724, 2.981, 1.844], [6.745, 2.546, 0.008], [10.448, 0.682, 3.936]], "O": [[6.295, 9.233, 1.662], [10.949, 6.676, 6.184], [9.284, 8.39, 6.15], [7.967, 3.947, 1.148], [10.448, 4.842, 1.814], [8.515, 10.717, 3.603], [0.111, 10.058, 3.021], [3.422, 10.458, 9.22], [3.797, 5.502, 10.211], [6.745, 3.6, 6.643], [5.172, 3.435, 1.564], [7.004, 0.817, 5.497], [2.388, 3.415, 1.469], [1.091, 6.58, 3.697], [0.315, 1.882, 2.465], [4.03, 2.817, 3.907], [8.184, 7.744, 0.473], [4.039, 9.336, 4.745], [6.33, 9.311, 6.016], [2.942, 7.213, 8.164], [4.261, 8.202, 10.467], [1.475, 4.05, 3.815], [6.157, 6.633, 9.314], [8.975, 2.282, 3.592], [0.658, 9.67, 7.988], [9.881, 4.885, 4.793], [1.926, 8.837, 10.852], [2.765, 0.329, 2.799], [2.709, 6.194, 5.749], [5.353, 0.225, 3.719], [0.301, 3.885, 9.33], [6.646, 3.158, 3.805], [9.063, 8.466, 8.75], [9.037, 2.554, 6.383], [9.235, 7.097, 2.661], [3.22, 0.276, 6.623], [5.202, 5.231, 3.49], [1.376, 1.536, 8.016], [5.403, 1.107, 7.502], [3.745, 10.378, 0.85], [9.48, 10.903, 9.581], [7.82, 8.453, 4.149], [8.032, 10.717, 7.573], [9.538, 1.827, 0.308], [6.978, 9.666, 9.771], [9.273, 10.27, 1.063], [10.159, 10.951, 5.783], [1.201, 5.685, 0.096], [1.361, 9.213, 5.498], [1.171, 1.316, 4.876], [0.607, 0.176, 0.223], [4.937, 7.152, 6.397], [4.989, 7.64, 3.258], [0.532, 6.629, 8.988], [7.583, 6.05, 5.174], [1.394, 3.985, 6.983], [6.948, 1.206, 1.454], [9.537, 5.577, 10.384], [4.679, 1.831, 10.367], [2.629, 8.685, 2.609], [7.563, 2.069, 9.352], [6.101, 6.38, 1.203], [3.366, 6.07, 1.797], [5.737, 4.089, 10.005], [4.449, 5.093, 7.785], [2.81, 3.109, 9.175]], "Si": [[3.386, 9.58, 10.527], [5.205, 3.629, 3.194], [10.011, 0.288, 0.034], [5.177, 5.374, 9.231], [8.365, 9.917, 8.963], [0.039, 5.374, 9.929], [3.726, 6.353, 7.039], [1.372, 3.128, 8.343], [4.899, 6.303, 2.282]]}}, "run_times": ["melt and quench on the learned potential PET-MAD-S 1.6, 4 runs (99 to 102 atoms): 4,210 to 7,754 s each on 4 vCPUs (AMD EPYC, Intel Xeon).", "r²SCAN+rVV10 relaxation in VASP, 6 runs (99 to 102 atoms): 311 to 1,944 s each on 16 vCPUs (AMD EPYC, Intel Xeon).", "r²SCAN response to a field in VASP, 4 runs (99 to 102 atoms): 719 to 2,258 s each on 16 vCPUs (AMD EPYC, Intel Xeon).", "r²SCAN+rVV10 force constants in VASP, 4 runs (99 to 102 atoms): 598 to 860 s each on 16 vCPUs (AMD EPYC, Intel Xeon).", "r²SCAN+rVV10 elastic constants in VASP, 5 runs (99 to 102 atoms): 877 to 1,392 s each on 16 vCPUs (AMD EPYC, Intel Xeon).", "HSE06 levels in VASP, 4 runs (99 to 102 atoms): 152 to 245 s each on 16 vCPUs (AMD EPYC, Intel Xeon).", "r²SCAN optical spectrum in VASP, 4 runs (99 to 102 atoms): 516 to 1,072 s each on 16 vCPUs (AMD EPYC, Intel Xeon).", "melt and quench on the learned potential PET-MAD-S 1.6 (with VASP's single points, to correct its pressure), 2 runs (99 atoms): 3,587 to 3,646 s each on 4 vCPUs (Intel Xeon).", "r²SCAN+rVV10 elastic constants in VASP, with no result: 1,846 s on 16 vCPUs (AMD EPYC)."]}